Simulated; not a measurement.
{"formula": "Ba3Ca2Si2N6", "space_group": "C2/c", "property": "point defect", "of": {"defect": "N vacancy", "site": ["N", "8f", 0.0637, 0.4535, 0.3707]}, "method": {"name": "r²SCAN supercell at one k-point, searched from several starting structures in PBEsol, corrected for its size, and set against HSE06's band edges", "program": "VASP 6.6.1, with our DFT code for the band edges and the permittivity, and pydefect 0.10.1 for the correction", "known_error": "Seven anion vacancies' levels were 0.6 eV from measured ones on average; formation energies were 0.5 eV off for Schottky and Frenkel pairs, nearly all in halides, and a like calculation of neutral oxygen vacancies was 0.8 eV off."}, "notes": ["The remaining notes are on the crystal's structure and ground state.", "The gap in r²SCAN is typically 20 to 30% too narrow, by our tests."], "structure": {"cell": {"a": 10.06, "b": 6.833, "c": 13.288, "beta": 101.51}, "sites": [["Ba", "4e", 0, 0.0964, 0.25], ["Ba", "8f", 0.0599, 0.2373, 0.9923], ["Ca", "8f", 0.152, 0.4406, 0.7174], ["Si", "8f", 0.221, 0.3511, 0.4205], ["N", "8f", 0.0637, 0.4535, 0.3707], ["N", "8f", 0.1671, 0.1036, 0.6613], ["N", "8f", 0.2126, 0.0908, 0.4461]], "relaxed_in": "r²SCAN", "starting_structure": "a calculated one from the Materials Project"}, "values": {"host_band_gap_eV": 2.63, "stable_charges": [3, 2, 1, 0], "transition_levels": [{"charges": "+3/+2", "above_valence_band_eV": 0.4, "below_conduction_band_eV": 2.24}, {"charges": "+2/+1", "above_valence_band_eV": 0.91, "below_conduction_band_eV": 1.72}, {"charges": "+1/0", "above_valence_band_eV": 2.36, "below_conduction_band_eV": 0.28}], "formation_energy_with_fermi_level_at_valence_band_top_eV": {"+3": -1.97, "+2": -1.57, "+1": -0.66, "0": 1.69, "-1": 4.49}, "formation_energy_with_fermi_level_in_mid_gap_eV": 0.65, "growth_for_these_energies": {"favours_the_defect": "most", "chemical_potentials_from_elements_at_0_K_eV": {"N": -1.96}, "in_equilibrium_with": ["elemental Ba", "solid BaSiN₂ from the Materials Project", "solid Ca₅Si₂N₆ from the Materials Project"]}, "opposite_growth": {"chemical_potentials_from_elements_at_0_K_eV": {"N": -1.03}, "in_equilibrium_with": ["N₂ gas at 1000 K and 1 bar"], "adds_to_formation_energy_eV": 0.93}, "unpaired_electrons": {"+3": 0, "+2": 1, "+1": 0, "0": 1}, "capture_of_a_carrier": {"charge_before": 2, "captures": "electron", "zero_phonon_line_eV": 1.72, "relaxation_energy_eV": 0.68, "mean_phonon_energy_meV": 54, "huang_rhys_factor": 12.6, "classical_barrier_to_nonradiative_capture_eV": 0.4, "emission_peak_if_radiative_eV": 1.04, "emission_width_at_300_K_eV": 0.51}}, "ground_state": {"method": "r²SCAN", "program": "our DFT code", "energy_above_hull_meV_per_atom": 0, "magnetic_order": "none"}, "notes_on_the_results": {"notes": ["Charges from +3 to −1 were calculated, in a supercell of 78 atoms whose images lie 10.1 Å apart. There, at one mean-value k-point, away from Γ, VASP relaxed eleven defect structures with PBEsol, and then, with r²SCAN, the best at each charge that the defect held. A relaxation stops, often at its first step in the second functional, once it is predicted to gain under 4 meV more in the first or 8 meV in the second, and that gain is counted. One that runs out of steps may have up to 50 meV left. The size correction (after Kumagai and Oba) uses a static permittivity of 16.4 to 19.9 by axis. Of three sites it is on the one that is lowest at a charge of +3, by 0.16 and 0.46 eV in PBEsol. Its other charges were started only there, and on another site its levels may differ.", "Aligned by the mean electrostatic potential, HSE06's valence-band top lies 0.53 eV below r²SCAN's, and its conduction-band bottom 0.14 eV above r²SCAN's, whose gap is 1.97 eV with the supercell's settings. Unless it is said below, a deep level stays put while those edges move, so its depth changes by that edge's shift.", "No negative state was found to be stable in the gap (though the crossing (0/−1) lies only 0.17 eV inside the conduction band).", "At a charge of +3, its nearest Si (at first 1.74 Å away) moves about 0.4 Å outwards. At a charge of +2, with one unpaired electron and 47% of the atoms' spin on two N and one Si, its nearest Si (at first 1.74 Å away) moves about 0.15 Å outwards. At a charge of +1, its nearest Si (at first 1.74 Å away) moves by under 0.05 Å on average. At a charge of 0, with one unpaired electron and 46% of the atoms' spin on two Ba and one Ca, its nearest Si (at first 1.74 Å away) moves by under 0.05 Å on average.", "At a charge of +2 the defect can capture an electron from the conduction-band bottom, which frees 1.72 eV. The atoms then move, by 2.4 amu^½ Å in mass-weighted distance, and give 0.68 eV to phonons, so the emission peaks at 1.04 eV. Of that relaxation, 0.23 eV is the correction for the cell's size, mostly for the ions' polarisation beyond it. The motion and its forces are only those within the cell. By the forces that set off that motion, the phonons' mean energy is 54 meV, and so the Huang–Rhys factor is 13. That makes the band 0.45 eV wide at half its height in the cold, and 0.51 eV at 300 K. The two states' parabolas cross 0.40 eV up, which is the classical barrier to capture without light. Any error in HSE06's gap passes into these energies. Stiff modes rule the phonons' mean energy, so the Huang–Rhys factor is a lower bound. In our tests in GaN, this method's emission peaks were 0.15 to 0.9 eV too low.", "N₂ is taken as no richer than at 1000 K and 1 bar, and all else is at 0 K. With the Fermi level less than 0.79 eV above the valence-band top its energy is below zero, so it would form until it had pushed the Fermi level back.", "At a charge of −1, where it isn't stable, the last carriers may be the band's own, which only so small a cell holds near the defect. The level (+3/+2) lies inside r²SCAN's own valence band, and would leave the gap if it moved with that edge to HSE06's. HSE06 often makes so wide a gap too narrow, by a few tenths of an eV or, in the widest, by over 2 eV, so levels may lie further from one edge or both than is given, and one just inside the true gap may be missed. The edges' error also passes into the formation energies of charged states, and of those with a shallow or localised carrier."]}, "run_times": {"this_property": ["Our DFT code, r²SCAN single point (26 atoms, 24 k-points): 15 s on 4 vCPUs (AMD EPYC).", "Our DFT code, HSE06 single point with band energies (26 atoms, 30 k-points, bands at 2 k-points): 3.7 min on 16 vCPUs (AMD EPYC).", "Our DFT code, r²SCAN single point with band energies (26 atoms, 42 k-points, bands at 4 k-points): 9 s on 16 vCPUs (AMD EPYC).", "Our DFT code, r²SCAN DFPT Γ-point phonons, permittivity and Born charges with their ground state (26 atoms, 36 k-points, further k-points of its own for the field's response): 2.3 min on 16 vCPUs (AMD EPYC).", "pydefect, finite-size charge corrections, 15 runs: 2 to 3 s each on 4 vCPUs, summing to 37 s.", "Its runs, timed or not, include those on the perfect crystal, and any on an element, but not those behind its hull of competing phases."]}}